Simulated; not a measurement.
{"formula": "Ti2NbRu", "space_group": "P4/mmm", "property": "Bader charges", "method": {"name": "r²SCAN, with Bader's analysis of the density", "program": "our DFT code", "known_error": "In our tests on over 100 crystals, our DFT code's and VASP's mean charges of an element differed by 0.01 e in the median, and by about 0.3 e at most, in perchlorates, where our DFT code's match a calculation with all the electrons."}, "notes": ["A Bader charge is not an oxidation state: in a salt it's usually smaller, and in an alloy it also counts how the atoms share the space.", "Our own script averages the atoms' charges, and gives any maximum of the density on a bond between two like atoms of a non-metal or metalloid to those atoms.", "Electrons between the atoms, as in an electride, count as an atom's unless the density has a maximum there."], "values": {"mean_charges_e": {"Ti": 1.15, "Nb": -0.63, "Ru": -1.68}, "mean_basin_volumes_Å3": {"Ti": 10.6, "Nb": 21.5, "Ru": 21.1}}, "structure": {"cell": {"a": 3.073, "c": 6.756}, "sites": [["Ti", "2g", 0, 0, 0.2759], ["Nb", "1c", 0.5, 0.5, 0], ["Ru", "1d", 0.5, 0.5, 0.5]], "relaxed_in": "r²SCAN", "starting_structure": "a calculated one from the Alexandria database"}, "ground_state": {"method": "r²SCAN", "program": "our DFT code", "energy_above_hull_meV_per_atom": 37, "magnetic_order": "none"}, "run_times": {"this_property": ["Our DFT code, r²SCAN single point with Bader charges (4 atoms, 3,150 k-points): 29 s on 4 vCPUs (Intel Xeon)."]}}